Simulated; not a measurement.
{"formula": "C14H13Ag2NO5P2", "space_group": "P-1", "property": "spin–orbit splittings at the band edges", "method": {"name": "r²SCAN with spin–orbit coupling", "program": "dft", "known_error": "In our tests on 11 semiconductors with no atom heavier than tellurium, r²SCAN's split-off energies were typically 5% under the measured ones (in Carrier and Wei, arXiv:cond-mat/0403409), while its gaps are usually too narrow, and its spin splittings have had only one test against measurement (Sakano et al., arXiv:1205.3005)."}, "notes": ["The bands, and so the gap, were made self-consistent with spin–orbit coupling, with no atom moved.", "The crystal has an inversion, which with time reversal keeps every level twofold, so no band's spins are split.", "Coordinates of k are in the reciprocal axes of the conventional cell.", "The remaining notes are on the crystal's structure and ground state.", "r²SCAN+rVV10 puts Cu's and Ag's filled d levels too high, so such a compound's gap is typically 0.6 to 1.1 eV too narrow, and can close."], "caution": "The crystal's structure or ground state is in some doubt; see the notes after the results.", "structure": {"cell": {"a": 5.807, "b": 10.892, "c": 12.771, "alpha": 82.4, "beta": 85.63, "gamma": 85.89}, "sites": [["Ag", "2i", 0.1865, 0.4695, 0.4218], ["Ag", "2i", 0.2566, 0.7054, 0.479], ["C", "2i", 0.0273, 0.3289, 0.1255], ["C", "2i", 0.0689, 0.7058, 0.0484], ["C", "2i", 0.0906, 0.2871, 0.0284], ["C", "2i", 0.1773, 0.0866, 0.7305], ["C", "2i", 0.1997, 0.6243, 0.8536], ["C", "2i", 0.2462, 0.9686, 0.7775], ["C", "2i", 0.2629, 0.1487, 0.4092], ["C", "2i", 0.2612, 0.017, 0.439], ["C", "2i", 0.2928, 0.6564, 0.0287], ["C", "2i", 0.3161, 0.1858, 0.7325], ["C", "2i", 0.3586, 0.6173, 0.9311], ["C", "2i", 0.4086, 0.9521, 0.1701], ["C", "2i", 0.4519, 0.9496, 0.8282], ["C", "2i", 0.4744, 0.8344, 0.2191], ["P", "2i", 0.2217, 0.3356, 0.6692], ["P", "2i", 0.2979, 0.5782, 0.7276], ["O", "2i", 0.0376, 0.6589, 0.3361], ["O", "2i", 0.1234, 0.627, 0.6478], ["O", "2i", 0.2893, 0.4266, 0.7495], ["O", "2i", 0.3594, 0.3654, 0.564], ["O", "2i", 0.4554, 0.3922, 0.2975], ["N", "2i", 0.2587, 0.9113, 0.4634], ["H", "2i", 0.018, 0.7382, 0.124], ["H", "2i", 0.0143, 0.1027, 0.6933], ["H", "2i", 0.1515, 0.3252, 0.1855], ["H", "2i", 0.1037, 0.1848, 0.3724], ["H", "2i", 0.1383, 0.8916, 0.7764], ["H", "2i", 0.2653, 0.2491, 0.0117], ["H", "2i", 0.2775, 0.1949, 0.4792], ["H", "2i", 0.2483, 0.9671, 0.1305], ["H", "2i", 0.3624, 0.7586, 0.2206], ["H", "2i", 0.4101, 0.1718, 0.3537], ["H", "2i", 0.4167, 0.6483, 0.089], ["H", "2i", 0.5025, 0.8576, 0.866], ["H", "2i", 0.5344, 0.5813, 0.9144]], "relaxed_in": "r²SCAN+rVV10", "starting_structure": "a measured one from the Crystallography Open Database"}, "values": {"r²SCAN_gap_without_the_coupling_eV": 2.93, "r²SCAN_gap_with_the_coupling_eV": 2.89, "valence_top_at": "near k = (0.5, 0.25, 0.5)", "conduction_bottom_at": "Γ", "valence_spin_splitting_meV": 0, "valence_spin_splitting_coefficient_α_eV_Å": 0, "conduction_spin_splitting_meV": 0, "conduction_spin_splitting_coefficient_α_eV_Å": 0}, "ground_state": {"method": "r²SCAN+rVV10", "program": "dft", "energy_above_hull_meV_per_atom": 198, "magnetic_order": "none"}, "notes_on_the_results": {"notes": ["Without the coupling, neither edge is a threefold level that lies clear of the other bands, so no split-off energy is given.", "The remaining notes are on the crystal's structure and ground state.", "The crystal's relaxation moved far from the starting structure.", "Its volume ends 6% smaller than in the measured structure from which it began. The calculation leaves out thermal and zero-point expansion."]}, "run_times": {"this_property": ["r²SCAN single point, 2 runs (74 atoms): 13 s (16 k-points) and 31 s (60 k-points) on 16 vCPUs (AMD EPYC).", "r²SCAN single point with band energies, 2 runs (74 atoms, 16 k-points): 34 s (bands at 46 k-points) and 42 s (bands at 61 k-points) on 16 vCPUs (AMD EPYC).", "r²SCAN+SOC single point with band energies (74 atoms, 16 k-points, with a search for the band edges over many further k-points): 50 s on 16 vCPUs (AMD EPYC).", "Together these used 45 vCPU-minutes."]}}